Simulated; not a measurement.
{"formula": "La6Ga11TaO28", "space_group": "C2", "property": "Bader charges", "method": {"name": "r²SCAN, with Bader's analysis of the density", "program": "our DFT code", "known_error": "In our tests on over 100 crystals, our DFT code's and VASP's mean charges of an element differed by 0.01 e in the median, and by about 0.3 e at most, in perchlorates, where our DFT code's match a calculation with all the electrons."}, "notes": ["Sites are numbered by element in the order of the structure's list, and are given only where an element's atoms differ by 0.05 e or more.", "A Bader charge is not an oxidation state: in a salt it's usually smaller, and in an alloy it also counts how the atoms share the space.", "Our own script averages the atoms' charges, and gives any maximum of the density on a bond between two like atoms of a non-metal or metalloid to those atoms.", "The values leave out spin–orbit coupling.", "The remaining notes are on the crystal's structure and ground state.", "In a wide-gap oxide of Ti, V, Nb, Ta, Mo or W, the gap in r²SCAN is typically 0 to 15% below the measured edge of absorption, by our tests."], "values": {"mean_charges_e": {"La": 2.24, "Ga": 1.93, "Ta": 3.02, "O": -1.35}, "charges_of_unlike_sites_e": {"Ga1": 2.0, "Ga2": 1.96, "Ga3": 1.96, "Ga4": 1.96, "Ga5": 1.87, "Ga6": 1.87}, "mean_basin_volumes_Å3": {"La": 18.8, "Ga": 8.3, "Ta": 8.9, "O": 14.0}}, "structure": {"cell": {"a": 17.597, "b": 8.241, "c": 10.247, "beta": 125.65}, "sites": [["La", "2a", 0, 0, 0], ["La", "2b", 0, 0.9848, 0.5], ["La", "4c", 0.21, 0.6292, 0.2107], ["La", "4c", 0.2143, 0.6295, 0.714], ["Ga", "2a", 0, 0.4182, 0], ["Ga", "4c", 0.0039, 0.6563, 0.763], ["Ga", "4c", 0.1187, 0.2953, 0.8743], ["Ga", "4c", 0.1218, 0.3004, 0.3654], ["Ga", "4c", 0.1643, 0.9196, 0.4298], ["Ga", "4c", 0.1687, 0.9154, 0.9347], ["Ta", "2b", 0, 0.4162, 0.5], ["O", "4c", 0.0364, 0.2375, 0.158], ["O", "4c", 0.0418, 0.237, 0.6573], ["O", "4c", 0.0683, 0.5702, 0.6837], ["O", "4c", 0.0696, 0.8007, 0.4119], ["O", "4c", 0.0731, 0.5611, 0.1949], ["O", "4c", 0.0771, 0.8003, 0.9297], ["O", "4c", 0.1104, 0.444, 0.4947], ["O", "4c", 0.1073, 0.4555, 0.9843], ["O", "4c", 0.1541, 0.1189, 0.5002], ["O", "4c", 0.1552, 0.1135, 0.0042], ["O", "4c", 0.1655, 0.9138, 0.7555], ["O", "4c", 0.1683, 0.9206, 0.2581], ["O", "4c", 0.2255, 0.3364, 0.879], ["O", "4c", 0.2311, 0.3372, 0.3817]], "relaxed_in": "r²SCAN", "starting_structure": "a calculated one from the Materials Project"}, "ground_state": {"method": "r²SCAN", "program": "our DFT code", "energy_above_hull_meV_per_atom": 2, "magnetic_order": "none"}, "run_times": {"this_property": ["Our DFT code, r²SCAN single point with Bader charges (46 atoms, 72 k-points): 66 s on 16 vCPUs (AMD EPYC)."]}}